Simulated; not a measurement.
{"formula": "SrCu2P4", "space_group": "I4/mmm", "property": "relaxed structure and formation energy", "method": {"name": "r²SCAN", "program": "dft", "known_error": "On compounds other than oxides and halides in our tests, it missed measured formation enthalpies by 0.06 eV per atom and volumes by 1.6% on average. Its competing phases and elements may have used any of our builds. Put on one zero, their energies agreed within 0.13 meV per atom in nine of ten, but about one magnetic run in fifty ended in another state."}, "notes": ["A learned potential took the relaxation's first steps, and DFT finished it. No distortion of lower symmetry was looked for, except any that an order of spins or orbitals brings, so the crystal may be unstable against one.", "The hull is built from a list of measured and predicted phases of these elements, in the same method. Most of those were relaxed by a learned potential and then loosely by DFT, which in a few left the potential's cell as it was.", "In our tests the cohesive energies of 22 transition metals missed by 0.4 eV per atom on average, and a compound carries its elements' errors in proportion.", "The states at the Fermi level are averaged over about 0.1 eV.", "The formation energy is relative to fcc Sr (ferromagnetic in r²SCAN, unlike the real metal; the moments lower that metal by about 8 meV per Sr atom), fcc Cu and black P (measured enthalpies usually start from red P or else from white P, which lies higher)."], "values": {"formation_energy_eV_per_atom": -0.459, "energy_above_hull_meV_per_atom": 85, "cohesive_energy_eV_per_atom": 3.76, "band_gap_eV": 0.0, "states_at_fermi_level_per_eV_per_atom": 0.25, "unenhanced_sommerfeld_coefficient_mJ_per_K2_per_mol_of_atoms": 0.6, "density_g_per_cm3": 4.36, "volume_Å3_per_atom": 18.42, "magnetic_order": "none", "dimensions_of_bonding": 3, "is_polar": false, "nearest_neighbours_Å": {"P–P": 2.23, "Cu–P": 2.28, "Sr–P": 3.28}, "neighbours": {"Sr": "16 P (8 at 3.28 and 8 at 3.78 Å) and 8 Cu at 3.64 Å", "Cu": "4 P at 2.28 Å and 2 Cu at 2.88 Å [CuP₄ tetrahedron, angles 102 to 113°]", "P": "2 P at 2.23 Å, 2 Cu at 2.28 Å and 4 Sr (2 at 3.28 and 2 at 3.78 Å)"}, "lowest_mixture_of_other_formulas": [{"formula": "Sr2Cu3P4", "space_group": "Ibam", "share_of_atoms": 0.482, "formation_energy_eV_per_atom": -0.734, "structure_is_by_analogy": true}, {"formula": "CuP2", "space_group": "P2_1/c", "share_of_atoms": 0.375, "formation_energy_eV_per_atom": -0.169, "structure_is_from": "the Materials Project"}, {"formula": "SrP3", "space_group": "C2/m", "share_of_atoms": 0.143, "formation_energy_eV_per_atom": -0.784, "structure_is_from": "the Materials Project"}], "energy_above_that_mixture_meV_per_atom": 71}, "structure": {"cell": {"a": 6.69, "c": 5.763}, "sites": [["Sr", "2a", 0, 0, 0], ["Cu", "4d", 0, 0.5, 0.25], ["P", "8j", 0.2647, 0.5, 0]], "relaxed_in": "r²SCAN", "before_relaxation": {"source": "a calculated one from the Alexandria database", "space_group": "I4/mmm", "cell": {"a": 6.726, "c": 5.826}, "sites": [["Sr", "2a", 0, 0, 0], ["Cu", "4d", 0, 0.5, 0.25], ["P", "8j", 0.2651, 0.5, 0]]}}, "notes_on_the_results": {"notes": ["Through its 16 P, Sr shares faces with 10 Sr and 8 Cu, edges with 4 Sr, and corners with 8 Cu. Through its 4 P, Cu shares faces with 4 Sr, edges with 2 Cu, and corners with 4 Sr.", "The crystal lies 85 meV per atom above another structure of this formula, one built by analogy with a form of BaCu₂P₄, in space group Fddd. That structure has a formation energy of −0.544 eV per atom and 18.1 Å³ per atom, and is listed with 14 atoms in its primitive cell. On its own mesh of k-points, that structure's gap is zero in r²SCAN.", "No moments survive from a start with parallel spins.", "Its electrons could fill whole bands, but these overlap the next by at least 0.78 eV."]}, "run_times": {"relaxation_and_ground_state": ["The learned potential PET-MAD, first guess at the structure, which DFT may not use (7 atoms): 15 s on 4 vCPUs (AMD EPYC).", "r²SCAN single point, 4 runs (7 atoms): from 8 s (4×4×4 k-mesh, spin-polarised) to 13 s (9×9×9 k-mesh) on 4 vCPUs (Intel Xeon), summing to 38 s.", "r²SCAN relaxation (7 atoms, 7×7×7 k-mesh, 6 steps): 15 s on 4 vCPUs (Intel Xeon).", "r²SCAN single point with band energies (7 atoms, 7×7×7 k-mesh, bands at 163 k-points): 24 s on 4 vCPUs (Intel Xeon).", "Together these used 6.1 vCPU-minutes."]}}